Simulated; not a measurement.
{"subject": "Diffusion of Ni in place of Ru, with one Ru vacancy, along the coincidence interface of RuAl(110) with O-terminated α-quartz SiO2(0001)", "series": ["Vacancies, alone or with a guest, diffusing along the coincidence interface of RuAl(110) with O-terminated α-quartz SiO2(0001), in which the moving element changes", "Diffusion of Ni in place of Ru, with one Ru vacancy, along interfaces of RuAl (CsCl type), in which the liner or cap changes"], "method": "Plane-wave PAW r²SCAN, at a cutoff of 540 eV, with no spin–orbit coupling, zero-point energy, tunnelling or entropy. The periodic cell has 234 sites and one defect, 8.4 Å from its images. Its size is fixed, as are the atoms at its second interface, 13.8 Å away through the RuAl and 10.7 Å on the other side. The perfect crystal's cell has 128 sites, and meshes that are about as dense. A learned potential proposed the defect's forms and the hops between them, some of several atoms at once, from 4.5 Å into the RuAl, where heights are negative, to 1.0 Å beyond the interface. The guest wasn't tried on the sites of the SiO2 or inside that, where it may lie lower. An optimiser of ours then relaxed on r²SCAN's forces the forms that might be lowest, and the forms and saddles of the lowest routes, aiming at 0.03 eV/Å, on 3 k-points and with a Gaussian smearing of 0.25 eV. It passed by those of the host's hops that the potential, corrected by the case's DFT results, put about 0.3 eV or more under their route's top. For some lesser hop it found only a path that stays under the route's top, and no saddle. Hops in which atoms pass from site to site in a ring round the cell, or that take an antisite about half its width from the rest of the defect, were left out. Each relaxed hop was traced from end to end, in steps that move no atom by more than about 1 Å, so a short one may have no points but its ends and its top. No frequencies were calculated. Each energy is a single point on 19 k-points, with a search for lower electronic states, extrapolated from a smearing of 0.15 eV. There the program solves a few k-points and interpolates to the rest, and the search's trials take a coarser mesh. The other methods are such single points on r²SCAN's deciding structures, on 19 k-points, scaled to their own volume of RuAl: PBEsol (510 eV, lengths × 0.9975) and RPBE (510 eV, lengths × 1.0131). Lengths, charges and moments are r²SCAN's. A route is a chain of hops that carries Ni on without end, at least partly along the named direction, and its migration barrier is its highest point over that defect's lowest form. A guest and its vacancy or extra atom travel together, within about half the cell's width, so routes on which they part are left out. Of the host's atoms only Ru was sent from site to site, so forms and routes with antisites weren't sought, though any that turned up count. They could raise or lower the barrier. Each migration barrier counts from the lowest state in its own cell, so where the interface binds the mover it can have a higher one than the crystal and still carry more.", "known_errors": "In random cases without a gap, a second search, twice as hard and on another potential, changed the easiest direction's value by 0.03 eV on average (2% of the mean value), and by over 0.1 eV in 4 of 32, and the other direction's by 0.02 eV on average (1% of the mean value), and by over 0.1 eV in 3 of 32. In tests, mostly of metals' grain boundaries, a new search in a cell of about twice the area changed the easiest direction's value by 0.15 eV on average (8% of the mean value), and by over 0.1 eV in 7 of 12, and the other direction's by 0.13 eV on average (6% of the mean value), and by over 0.1 eV in 3 of 11. One ordered boundary or interface at 0 K isn't a real one, which is more disordered and has many routes. ", "lab_check": "This sort missed its lab check, of activation energies along wires' interfaces. Differences between liners or caps were off by 0.39 eV, or 128% of their measured size. Real liners and caps are often amorphous, and ours are crystals.", "clean_interface": {"method": "r²SCAN", "surface_cells_of_wire_and_partner": [10, 6], "angle_between_their_shortest_lattice_vectors_deg": 0.0, "wire_strain_percent": 0, "partner_principal_strains_percent": [1.1, -1.0], "wire_thickness_A": 13.8, "partner_thickness_A": 10.7, "wire_atoms_in_a_full_layer": 20, "wire_atoms_added_at_the_interface": 12, "wires_outer_layers": [{"atoms": 12, "spacing_from_the_partners_first_layer_A": 1.12}], "pairs_across_the_interface": {"Al-O": {"shortest_A": 1.73, "within_2.24_A": {"pairs_per_nm2": 15.1, "mean_A": 1.89}}, "Al-Si": {"shortest_A": 2.64, "within_2.78_A": {"pairs_per_nm2": 0.8, "mean_A": 2.64}}, "Ru-O": {"shortest_A": 2.17, "within_2.54_A": {"pairs_per_nm2": 1.6, "mean_A": 2.18}}, "Ru-Si": {"shortest_A": 3.04, "within_3.08_A": {"pairs_per_nm2": 0.8, "mean_A": 3.04}}}, "work_of_separation_J_m2": 6.27, "parted_face": "The faces keep the interface's own arrangement or number of atoms, so they aren't both perfect.", "work_of_adhesion_against_a_perfect_face_J_m2": 5.44, "work_of_parting_one_layer_within_the_wire_J_m2": 3.55, "bonds_that_the_partners_bare_face_formed_A": {"O-O": [1.61, 1.61, 1.61, 1.61, 1.61, 1.62]}, "partner": "Every layer of it has distorted, by 0.17 to 1.03 Å.", "doubts": ["Some of these results are doubtful; see the notes after them."], "found_by": "learned potentials' searches over translations and the number of the wire's formula units, with the lowest forms relaxed in r²SCAN. The orientation and termination were chosen, and the interface was kept sharp.", "antisites": "The clean interface already has Ru on sites of the crystal's Al (2.4 to 2.6 Å from the plane). Sites here are named by their atoms in the clean cell. So a guest or vacancy in such an atom's place is really on the other sublattice, and its binding includes that antisite's removal, while the other element in its place restores the crystal's order.", "notes_on_the_results": {"doubts": ["It has an electronic state 0.10 eV a cell below the one in which it was relaxed."]}}, "doubts": ["Some of these results are doubtful; see the notes after them."], "in_the_perfect_crystal": [{"defect": "Ni in place of Ru, with one Ru vacancy", "searched": {"PET-MAD": {"starts": 20, "forms": 5, "paths": 7}, "r²SCAN": {"forms": 5, "paths": 4, "further_tops_looked_at": 1}}, "forms": [{"form": "A", "Ni": {"neighbours_A": {"Al": [2.59, 2.59, 2.59, 2.59, 2.59, 2.59, 2.59, 2.59], "Ru": [2.94, 2.95, 2.95, 2.95, 2.95, 2.96]}, "next_atom_beyond_those_A": 4.21, "Voronoi_volume_A3": 13.2, "from_the_nearest_Ru_site_A": 0.0, "Bader_charge_e": -1.06, "moment_muB": -0.0}, "emptiest_Ru_site_before_it_was_emptied": {"neighbours_A": {"Al": [2.58, 2.58, 2.58, 2.58, 2.58, 2.58, 2.58, 2.58], "Ru": [2.98, 2.98, 2.98, 2.98, 2.98, 2.98]}, "next_atom_beyond_those_A": 4.22, "Voronoi_volume_A3": 13.3}, "nearest_atom_to_that_site_now_A": 2.6, "Ni_to_that_A": 6.67, "over_the_lowest_form_eV": {"r²SCAN": 0.0}}, {"form": "B", "Ni": {"neighbours_A": {"Al": [2.57, 2.57, 2.57, 2.57, 2.62, 2.62, 2.62, 2.62], "Ru": [2.92, 2.92, 2.92, 2.92, 2.92]}, "next_atom_beyond_those_A": 4.18, "Voronoi_volume_A3": 13.5, "from_the_nearest_Ru_site_A": 0.06, "Bader_charge_e": -1.13, "moment_muB": 0.0}, "emptiest_Ru_site_before_it_was_emptied": {"neighbours_A": {"Al": [2.58, 2.58, 2.58, 2.58, 2.58, 2.58, 2.58, 2.58], "Ru": [2.98, 2.98, 2.98, 2.98, 2.98, 2.98]}, "next_atom_beyond_those_A": 4.22, "Voronoi_volume_A3": 13.3}, "nearest_atom_to_that_site_now_A": 2.59, "Ni_to_that_A": 3.04, "over_the_lowest_form_eV": {"r²SCAN": 0.0}}, {"form": "C", "Ni": {"neighbours_A": {"Al": [2.58, 2.58, 2.58, 2.58, 2.58, 2.59, 2.59, 2.59], "Ru": [2.95, 2.95, 2.95, 2.95, 2.95, 2.95]}, "next_atom_beyond_those_A": 4.21, "Voronoi_volume_A3": 13.2, "from_the_nearest_Ru_site_A": 0.01, "Bader_charge_e": -1.08, "moment_muB": 0.0}, "emptiest_Ru_site_before_it_was_emptied": {"neighbours_A": {"Al": [2.58, 2.58, 2.58, 2.58, 2.58, 2.58, 2.58, 2.58], "Ru": [2.98, 2.98, 2.98, 2.98, 2.98, 2.98]}, "next_atom_beyond_those_A": 4.22, "Voronoi_volume_A3": 13.3}, "nearest_atom_to_that_site_now_A": 2.6, "Ni_to_that_A": 5.17, "over_the_lowest_form_eV": {"r²SCAN": 0.01}}, {"form": "D", "Ni": {"neighbours_A": {"Al": [2.59, 2.59, 2.59, 2.59, 2.59, 2.59, 2.59, 2.59], "Ru": [2.94, 2.95, 2.95, 2.95, 2.95, 2.95]}, "next_atom_beyond_those_A": 4.21, "Voronoi_volume_A3": 13.2, "from_the_nearest_Ru_site_A": 0.0, "Bader_charge_e": -1.0, "moment_muB": 0.0}, "emptiest_Ru_site_before_it_was_emptied": {"neighbours_A": {"Al": [2.58, 2.58, 2.58, 2.58, 2.58, 2.58, 2.58, 2.58], "Ru": [2.98, 2.98, 2.98, 2.98, 2.98, 2.98]}, "next_atom_beyond_those_A": 4.22, "Voronoi_volume_A3": 13.3}, "nearest_atom_to_that_site_now_A": 2.59, "Ni_to_that_A": 5.97, "over_the_lowest_form_eV": {"r²SCAN": 0.03}}], "main_hops": [{"hop": 1, "between_forms": ["B", "B"], "atoms_that_move_A": [["Ni", 3.09]], "Ni_at_the_top": {"neighbours_A": {"Al": [2.33, 2.33, 2.33, 2.34]}, "next_atom_beyond_those_A": 3.28, "Voronoi_volume_A3": 17.4, "Bader_charge_e": -1.1, "moment_muB": -0.0}, "top_over_its_two_ends_eV": {"r²SCAN": [1.97, 1.97]}, "top_over_the_lowest_form_eV": {"r²SCAN": 1.98}}, {"hop": 2, "between_forms": ["one that isn't listed", "A"], "atoms_that_move_A": [["Ru", 2.97]], "Ru_at_the_top": {"neighbours_A": {"Al": [2.38, 2.38, 2.38, 2.39]}, "next_atom_beyond_those_A": 3.28, "Voronoi_volume_A3": 17.7, "Bader_charge_e": -1.57, "moment_muB": 0.0}, "top_over_the_lowest_form_eV": {"r²SCAN": 2.1}}, {"hop": 3, "between_forms": ["A", "D"], "atoms_that_move_A": [["Ru", 2.96]], "Ru_at_the_top": {"neighbours_A": {"Al": [2.38, 2.38, 2.38, 2.38]}, "next_atom_beyond_those_A": 3.28, "Voronoi_volume_A3": 17.7, "Bader_charge_e": -1.57, "moment_muB": 0.04}, "top_over_its_two_ends_eV": {"r²SCAN": [2.16, 2.12]}, "top_over_the_lowest_form_eV": {"r²SCAN": 2.16}}], "lowest_route_in_any_direction": {"hops_in_a_repeat": 11, "repeat_A": 2.98, "highest_hop": 3, "migration_barrier_eV": {"r²SCAN": 2.16, "PBEsol": 2.25, "RPBE": 2.01}}}], "at_the_interface": [{"defect": "Ni in place of Ru, with one Ru vacancy", "searched": {"PET-MAD": {"starts": 210, "forms": 300, "paths": 297}, "r²SCAN": {"forms": 35, "paths": 20, "further_tops_looked_at": 12}}, "forms": [{"form": "A", "Ni": {"height_A": -0.8, "neighbours_A": {"O": [1.99]}, "next_atom_beyond_those_A": 2.41, "Voronoi_volume_A3": 16.3, "from_the_nearest_Ru_site_A": 0.38, "Bader_charge_e": -0.05, "moment_muB": 0.68}, "emptiest_Ru_site_before_it_was_emptied": {"height_A": -0.78, "neighbours_A": {"O": [2.19], "Ru": [2.45, 2.63, 2.88], "Al": [2.49, 2.5, 2.59, 2.71, 2.84]}, "next_atom_beyond_those_A": 3.17, "Voronoi_volume_A3": 14.9}, "nearest_atom_to_that_site_now_A": 1.72, "Ni_to_that_A": 4.85, "host_atoms_well_off_their_sites": 1, "over_the_lowest_form_eV": {"r²SCAN": 0.0}}, {"form": "B", "Ni": {"height_A": -0.8, "neighbours_A": {"O": [2.0]}, "next_atom_beyond_those_A": 2.44, "Voronoi_volume_A3": 15.1, "from_the_nearest_Ru_site_A": 0.24, "Bader_charge_e": -0.25, "moment_muB": 0.66}, "emptiest_Ru_site_before_it_was_emptied": {"height_A": -0.78, "neighbours_A": {"O": [2.19], "Ru": [2.45, 2.63, 2.88], "Al": [2.49, 2.5, 2.59, 2.71, 2.84]}, "next_atom_beyond_those_A": 3.17, "Voronoi_volume_A3": 14.9}, "nearest_atom_to_that_site_now_A": 2.13, "Ni_to_that_A": 5.01, "over_the_lowest_form_eV": {"r²SCAN": 0.04}}, {"form": "C", "Ni": {"height_A": -0.81, "neighbours_A": {"O": [2.01]}, "next_atom_beyond_those_A": 2.44, "Voronoi_volume_A3": 15.1, "from_the_nearest_Ru_site_A": 0.23, "Bader_charge_e": -0.26, "moment_muB": 0.67}, "emptiest_Ru_site_before_it_was_emptied": {"height_A": -0.78, "neighbours_A": {"O": [2.19], "Ru": [2.45, 2.63, 2.88], "Al": [2.49, 2.5, 2.59, 2.71, 2.84]}, "next_atom_beyond_those_A": 3.17, "Voronoi_volume_A3": 14.9}, "nearest_atom_to_that_site_now_A": 2.17, "Ni_to_that_A": 5.02, "over_the_lowest_form_eV": {"r²SCAN": 0.08}}, {"form": "D", "Ni": {"height_A": -2.5, "neighbours_A": {"Ru": [2.5, 2.51, 2.58, 2.6, 2.61, 2.62, 2.79], "Al": [2.8, 2.9, 2.98, 3.05]}, "next_atom_beyond_those_A": 3.26, "Voronoi_volume_A3": 15.2, "from_the_nearest_Ru_site_A": 0.17, "Bader_charge_e": 0.01, "moment_muB": 0.8}, "emptiest_Ru_site_before_it_was_emptied": {"height_A": -0.78, "neighbours_A": {"O": [2.19], "Ru": [2.45, 2.63, 2.88], "Al": [2.49, 2.5, 2.59, 2.71, 2.84]}, "next_atom_beyond_those_A": 3.17, "Voronoi_volume_A3": 14.9}, "nearest_atom_to_that_site_now_A": 2.05, "Ni_to_that_A": 2.35, "over_the_lowest_form_eV": {"r²SCAN": 0.85}}, {"form": "E", "Ni": {"height_A": -0.84, "neighbours_A": {"O": [1.99]}, "next_atom_beyond_those_A": 2.42, "Voronoi_volume_A3": 14.9, "from_the_nearest_Ru_site_A": 0.07, "Bader_charge_e": -0.2, "moment_muB": 0.42}, "emptiest_Ru_site_before_it_was_emptied": {"height_A": -2.57, "neighbours_A": {"Al": [2.47, 2.58, 2.59, 2.63, 2.65], "Ru": [2.54, 2.56, 2.76, 2.83, 2.88, 2.89, 3.06]}, "next_atom_beyond_those_A": 3.16, "Voronoi_volume_A3": 13.5}, "nearest_atom_to_that_site_now_A": 1.76, "Ni_to_that_A": 4.05, "host_atoms_well_off_their_sites": 1, "over_the_lowest_form_eV": {"r²SCAN": 1.97}}, {"form": "F", "Ni": {"height_A": -2.6, "neighbours_A": {"Al": [2.48, 2.5, 2.51, 2.59, 2.6, 2.61, 2.66], "Ru": [2.71, 2.79, 2.93, 2.93, 2.99]}, "next_atom_beyond_those_A": 3.28, "Voronoi_volume_A3": 13.5, "from_the_nearest_Ru_site_A": 0.08, "Bader_charge_e": -1.24, "moment_muB": 0.05}, "emptiest_Ru_site_before_it_was_emptied": {"height_A": -2.46, "neighbours_A": {"Al": [2.49, 2.54, 2.55, 2.57, 2.69, 2.69, 2.69], "Ru": [2.62, 2.89, 3.05, 3.1, 3.11]}, "next_atom_beyond_those_A": 3.72, "Voronoi_volume_A3": 14.4}, "nearest_atom_to_that_site_now_A": 2.44, "Ni_to_that_A": 4.17, "over_the_lowest_form_eV": {"r²SCAN": 3.4}}, {"form": "G", "Ni": {"height_A": -2.57, "neighbours_A": {"Al": [2.4, 2.49, 2.5, 2.55, 2.58, 2.59, 2.64], "Ru": [2.67, 2.95, 2.96, 3.0, 3.07]}, "next_atom_beyond_those_A": 3.76, "Voronoi_volume_A3": 13.5, "from_the_nearest_Ru_site_A": 0.08, "Bader_charge_e": -1.48, "moment_muB": -0.0}, "emptiest_Ru_site_before_it_was_emptied": {"height_A": -2.48, "neighbours_A": {"Al": [2.46, 2.47, 2.55, 2.56, 2.57, 2.59, 2.67, 2.72], "Ru": [2.83, 3.07, 3.1, 3.12]}, "next_atom_beyond_those_A": 3.71, "Voronoi_volume_A3": 13.8}, "nearest_atom_to_that_site_now_A": 2.48, "Ni_to_that_A": 4.99, "over_the_lowest_form_eV": {"r²SCAN": 3.97}}, {"form": "H", "Ni": {"height_A": -2.57, "neighbours_A": {"Al": [2.51, 2.54, 2.55, 2.59, 2.6, 2.61, 2.65, 2.88], "Ru": [2.67, 2.88, 2.95, 3.11]}, "next_atom_beyond_those_A": 3.75, "Voronoi_volume_A3": 14.0, "from_the_nearest_Ru_site_A": 0.2, "Bader_charge_e": -1.08, "moment_muB": -0.0}, "emptiest_Ru_site_before_it_was_emptied": {"height_A": -2.46, "neighbours_A": {"Al": [2.49, 2.54, 2.55, 2.57, 2.69, 2.69, 2.69], "Ru": [2.62, 2.89, 3.05, 3.1, 3.11]}, "next_atom_beyond_those_A": 3.72, "Voronoi_volume_A3": 14.4}, "nearest_atom_to_that_site_now_A": 2.42, "Ni_to_that_A": 4.98, "host_atoms_well_off_their_sites": 2, "over_the_lowest_form_eV": {"r²SCAN": 6.51}}, {"form": "I", "Ni": {"height_A": -2.6, "neighbours_A": {"Al": [2.37, 2.42, 2.47, 2.49, 2.58, 2.6, 2.61], "Ru": [2.64]}, "next_atom_beyond_those_A": 2.92, "Voronoi_volume_A3": 13.2, "from_the_nearest_Ru_site_A": 0.07, "Bader_charge_e": -1.99, "moment_muB": 0.01}, "emptiest_Ru_site_before_it_was_emptied": {"height_A": -2.49, "neighbours_A": {"Al": [2.49, 2.55, 2.58, 2.59, 2.61, 2.65, 2.69, 2.75], "Ru": [2.75, 3.07, 3.08, 3.12]}, "next_atom_beyond_those_A": 3.7, "Voronoi_volume_A3": 14.4}, "nearest_atom_to_that_site_now_A": 2.47, "Ni_to_that_A": 3.11, "host_atoms_well_off_their_sites": 1, "over_the_lowest_form_eV": {"r²SCAN": 6.74}}], "main_hops": [{"hop": 1, "between_forms": ["C", "one that isn't listed"], "atoms_that_move_A": [["Ru", 2.92], ["Al", 0.92]], "Ru_at_the_top": {"height_A": -1.49, "neighbours_A": {"Ru": [2.25], "O": [2.32], "Al": [2.41, 2.49, 2.53]}, "next_atom_beyond_those_A": 2.91, "Voronoi_volume_A3": 16.4, "Bader_charge_e": -1.04, "moment_muB": 0.03}, "top_over_the_lowest_form_eV": {"r²SCAN": 3.02}}, {"hop": 2, "between_forms": ["one that isn't listed", "one that isn't listed"], "atoms_that_move_A": [["Ru", 2.14]], "Ru_at_the_top": {"height_A": -2.6, "neighbours_A": {"Al": [2.48, 2.55, 2.56, 3.0], "Ru": [2.61, 2.63, 2.7, 2.85], "Ni": [2.84]}, "next_atom_beyond_those_A": 3.31, "Voronoi_volume_A3": 16.1, "Bader_charge_e": -1.02, "moment_muB": 0.48}, "top_over_the_lowest_form_eV": {"r²SCAN": 3.03}}, {"hop": 3, "between_forms": ["E", "D"], "atoms_that_move_A": [["Ru", 2.61], ["Ni", 2.29]], "Ni_at_the_top": {"height_A": -1.24, "neighbours_A": {"O": [2.0], "Ru": [2.39, 2.45, 2.46], "Al": [2.45, 2.58]}, "next_atom_beyond_those_A": 2.87, "Voronoi_volume_A3": 14.8, "Bader_charge_e": -0.01, "moment_muB": 0.93}, "top_over_its_two_ends_eV": {"r²SCAN": [1.12, 2.23]}, "top_over_the_lowest_form_eV": {"r²SCAN": 3.09}}, {"hop": 4, "between_forms": ["F", "H"], "atoms_that_move_A": [["Ni", 2.89], ["Ru", 2.47], ["Al", 0.94]], "Ni_at_the_top": {"height_A": -2.72, "neighbours_A": {"Ru": [2.3], "Al": [2.31, 2.36, 2.45]}, "next_atom_beyond_those_A": 2.92, "Voronoi_volume_A3": 16.9, "Bader_charge_e": -0.93, "moment_muB": 0.47}, "top_over_its_two_ends_eV": {"r²SCAN": [4.01, 0.9]}, "top_over_the_lowest_form_eV": {"r²SCAN": 7.41}}, {"hop": 5, "between_forms": ["I", "G"], "atoms_that_move_A": [["Ru", 2.94], ["Al", 0.82], ["O", 0.81]], "Ru_at_the_top": {"height_A": -1.3, "neighbours_A": {"Al": [2.38, 2.52, 2.55, 2.58], "O": [2.65], "Ru": [2.81]}, "next_atom_beyond_those_A": 3.47, "Voronoi_volume_A3": 18.8, "Bader_charge_e": -1.39, "moment_muB": -1.31}, "top_over_its_two_ends_eV": {"r²SCAN": [0.99, 3.77]}, "top_over_the_lowest_form_eV": {"r²SCAN": 7.73}}], "lowest_route_along_[001]": {"hops_in_a_repeat": 31, "repeat_A": {"[001]": 14.91, "[1-10]": 0.0}, "highest_hop": 5, "migration_barrier_eV": {"r²SCAN": 7.73, "PBEsol": 7.61, "RPBE": 7.32}}, "lowest_route_along_[1-10]": {"hops_in_a_repeat": 14, "repeat_A": {"[001]": 0.0, "[1-10]": 8.44}, "highest_hop": 3, "migration_barrier_eV": {"r²SCAN": 3.09, "PBEsol": 3.15, "RPBE": 2.98}}}], "result": {"in the perfect crystal": {"migration_barrier_eV": {"r²SCAN": 2.16, "PBEsol": 2.25, "RPBE": 2.01}}, "along [001]": {"migration_barrier_eV": {"r²SCAN": 7.73, "PBEsol": 7.61, "RPBE": 7.32}}, "along [1-10]": {"migration_barrier_eV": {"r²SCAN": 3.09, "PBEsol": 3.15, "RPBE": 2.98}}, "segregation_energy_eV_negative_if_bound": {"r²SCAN": -3.25, "PBEsol": -3.22, "RPBE": -3.18}, "easiest_top_over_the_lowest_state_in_the_perfect_crystal_eV": {"r²SCAN": -0.16, "PBEsol": -0.06, "RPBE": -0.21}, "easiest_direction_less_the_perfect_crystal_eV": {"r²SCAN": 0.93, "PBEsol": 0.9, "RPBE": 0.97}, "agreement": "The methods agree on the sign. In r²SCAN, PBEsol and RPBE the migration barrier is higher along the interface. They span 0.07 eV, or 7% of the largest.", "with_the_segregation_energy_counted": {"about": "That difference plus the segregation energy is the change in the activation energy of the flux that this defect carries, while it's dilute and in equilibrium with the perfect crystal. A strongly bound one soon fills its sites, and then gains less. Another defect may carry more.", "easiest_direction_less_the_perfect_crystal_eV": {"r²SCAN": -2.32, "PBEsol": -2.32, "RPBE": -2.22}, "agreement": "The methods agree on the sign. In r²SCAN, PBEsol and RPBE that flux has a lower activation energy along the interface. They span 0.10 eV, or 4% of the largest."}, "log10_rates": {"about": "The common logarithm of (kT/h) exp(−E/kT), per second, with that migration barrier as E. The prefactor is assumed, and entropies and correlation are left out, so it may be off by a few powers of ten. It's for a defect that is already there.", "at_100_C": {"easiest direction": {"r²SCAN": -28.8, "PBEsol": -29.7, "RPBE": -27.4, "spread": 2.3}, "perfect crystal": {"r²SCAN": -16.3, "PBEsol": -17.5, "RPBE": -14.3, "spread": 3.2}}, "at_400_C": {"easiest direction": {"r²SCAN": -10.0, "PBEsol": -10.4, "RPBE": -9.2, "spread": 1.2}, "perfect crystal": {"r²SCAN": -3.0, "PBEsol": -3.7, "RPBE": -1.9, "spread": 1.8}}}}, "structures": {"of": "Ni in place of Ru, with one Ru vacancy, at the interface, relaxed in r²SCAN", "cell_A": [[0.0, 8.4365, 0.0], [-14.9137, 0.0, 0.0], [-0.4803, -0.4658, 24.4985]], "interface_at_z_A": 12.25, "symbols": "Al Al Al Al Al Al Al Al Al Al Si Si Si Si Si Si O O O O O O O O O O O O Ru Ru Ru Ru Ru Ru Ru Ru Ru Ru Al Al Al Al Al Al Al Al Al Al Al Al Al Al Al Al Al Al Al Al Al Al Al Al Al Al Al Al Al Al Al Al Al Al Al Al Al Al Al Al Al Al Al Al Al Al Al Al Al Al O O O O O O O O O O O O Si Si Si Si Si Si O O O O O O O O O O O O Si Si Si Si Si Si O O O O O O O O O O O O Si Si Si Si Si Si O O O O O O O O O O O O Si Si Si Si Si Si O O O O O O O O O O O O Al Al Al Al Al Al Ru Ru Ru Ru Ru Ru Ru Ru Ru Ru Ru Ru Ru Ru Ru Ru Ru Ru Ru Ru Ru Ru Ru Ru Ru Ru Ru Ru Ru Ru Ru Ru Ru Ru Ru Ru Ru Ru Ru Ru Ru Ru Ru Ru Ru Ru Ru Ru Ru Ru Ru Ru Ru Ru Ni", "lowest_form_A": [[3.82, -7.45, 23.64], [3.66, -2.78, 23.63], [6.61, -6.88, 23.72], [6.68, -3.21, 23.64], [9.74, -7.26, 23.38], [9.58, -2.79, 23.76], [12.68, -7.21, 23.81], [12.56, -3.02, 23.34], [0.52, -7.18, 23.4], [0.78, -3.08, 23.68], [0.29, -2.57, 21.15], [5.18, -2.75, 21.06], [10.23, -2.83, 21.06], [2.67, -6.99, 21.08], [7.71, -7.05, 21.05], [12.63, -6.87, 21.21], [1.59, -2.43, 22.08], [6.38, -2.33, 22.07], [11.56, -2.48, 21.91], [3.97, -6.7, 22.0], [8.97, -6.5, 21.9], [13.91, -6.81, 22.22], [4.13, -3.53, 22.04], [9.16, -3.43, 22.13], [14.15, -3.05, 22.34], [6.81, -7.83, 22.19], [11.47, -7.27, 22.32], [1.57, -7.72, 22.04], [2.06, -0.82, 23.58], [2.19, -5.2, 23.88], [5.43, -0.89, 23.56], [4.87, -5.05, 23.5], [8.08, -0.75, 23.67], [8.36, -5.07, 23.51], [11.22, -0.86, 23.61], [11.17, -5.09, 23.8], [14.09, -0.95, 23.8], [14.11, -5.05, 23.71], [4.29, -4.57, 1.32], [4.17, -0.39, 1.15], [7.15, -4.59, 1.16], [7.14, -0.37, 1.25], [10.07, -4.56, 1.24], [10.16, -0.38, 1.2], [13.18, -4.61, 1.3], [13.05, -0.33, 1.28], [1.08, -4.54, 1.33], [1.27, -0.38, 1.26], [4.19, -2.5, 3.32], [4.16, -6.69, 3.32], [7.13, -2.47, 3.31], [7.18, -6.71, 3.29], [10.16, -2.48, 3.28], [10.11, -6.69, 3.31], [13.12, -2.47, 3.32], [13.13, -6.7, 3.31], [1.19, -2.48, 3.32], [1.22, -6.71, 3.34], [4.23, -0.38, 5.4], [4.12, -4.61, 5.41], [7.15, -0.37, 5.4], [7.22, -4.58, 5.4], [10.15, -0.35, 5.44], [10.14, -4.57, 5.38], [13.14, -0.36, 5.38], [13.11, -4.58, 5.46], [1.16, -0.39, 5.38], [1.24, -4.6, 5.46], [4.13, -6.71, 7.55], [4.22, -2.5, 7.58], [7.21, -6.7, 7.52], [7.17, -2.42, 7.52], [10.17, -6.66, 7.55], [10.15, -2.42, 7.52], [13.11, -6.65, 7.52], [13.14, -2.46, 7.56], [1.23, -6.66, 7.6], [1.16, -2.52, 7.56], [4.54, -6.96, 11.83], [4.15, -1.65, 11.58], [7.13, -5.9, 11.53], [10.13, -1.76, 11.51], [10.15, -4.54, 9.68], [10.2, -0.21, 9.42], [13.09, -4.47, 9.47], [13.13, -0.35, 9.69], [1.05, -4.54, 9.7], [7.28, -0.26, 9.72], [1.45, -3.82, 12.78], [7.31, -4.32, 12.64], [12.6, -4.48, 12.65], [4.59, -8.54, 12.77], [9.87, -8.72, 12.62], [0.41, -0.39, 12.77], [2.9, -1.8, 12.98], [7.8, -1.76, 13.23], [13.11, -1.81, 13.17], [5.76, -6.14, 12.97], [10.4, -5.95, 13.13], [0.02, -6.04, 13.0], [3.66, -0.73, 13.96], [8.8, -0.68, 13.84], [14.08, -0.73, 13.82], [6.36, -4.9, 13.85], [11.4, -4.88, 13.74], [0.87, -4.89, 13.84], [-0.06, -4.03, 14.84], [5.29, -3.85, 14.42], [10.62, -3.55, 14.26], [2.64, -8.13, 14.62], [8.02, -7.81, 14.36], [13.19, -7.88, 14.3], [4.6, -1.42, 15.07], [9.71, -1.24, 15.06], [-0.11, -1.34, 15.14], [7.28, -5.41, 15.07], [12.18, -5.52, 15.01], [2.03, -5.62, 14.73], [0.23, -2.76, 15.81], [5.22, -2.79, 15.66], [10.32, -2.65, 15.58], [2.6, -6.86, 15.62], [7.78, -6.85, 15.64], [12.78, -6.91, 15.55], [1.79, -2.71, 16.23], [6.7, -2.59, 16.27], [11.71, -2.42, 16.38], [4.1, -6.62, 16.17], [9.16, -6.68, 16.45], [14.1, -6.56, 16.39], [4.25, -3.34, 16.83], [9.23, -3.31, 16.58], [14.24, -2.97, 17.11], [6.61, -7.42, 16.59], [11.68, -7.58, 16.54], [1.65, -7.23, 16.87], [2.79, -3.04, 17.45], [7.82, -3.06, 17.35], [12.7, -2.87, 17.58], [5.18, -7.12, 17.3], [10.33, -7.28, 17.39], [0.19, -7.06, 17.54], [2.28, -4.35, 18.24], [7.4, -4.43, 18.09], [12.29, -4.32, 18.11], [4.74, -8.5, 18.01], [9.88, -8.67, 18.05], [14.57, -8.45, 18.16], [2.82, -1.78, 18.47], [7.93, -1.9, 18.46], [12.68, -1.78, 18.77], [5.29, -5.94, 18.39], [10.59, -6.22, 18.59], [0.25, -5.96, 18.72], [3.79, -0.69, 19.17], [8.88, -0.81, 19.18], [13.68, -0.65, 19.35], [6.32, -4.97, 19.18], [11.38, -4.99, 19.25], [1.26, -4.89, 19.38], [0.39, -3.69, 20.0], [5.55, -3.71, 19.82], [10.38, -3.89, 19.84], [2.92, -7.93, 19.8], [8.01, -8.05, 19.81], [12.75, -7.98, 20.06], [4.62, -1.4, 20.36], [9.71, -1.46, 20.39], [-0.23, -1.22, 20.47], [6.99, -5.77, 20.38], [12.31, -5.47, 20.49], [2.09, -5.57, 20.56], [13.39, -5.88, 11.73], [10.11, -6.97, 11.73], [0.84, -7.28, 11.83], [12.98, -2.77, 11.74], [7.34, -2.67, 11.78], [1.3, -2.19, 11.88], [2.67, -6.62, 1.06], [2.7, -2.53, 1.17], [5.65, -6.71, 1.18], [5.67, -2.48, 1.14], [8.68, -6.72, 1.1], [8.61, -2.47, 1.18], [11.58, -6.67, 1.19], [11.68, -2.52, 1.12], [14.67, -6.73, 1.2], [14.57, -2.42, 1.15], [2.68, -4.59, 3.33], [2.71, -0.38, 3.3], [5.7, -4.61, 3.34], [5.66, -0.37, 3.3], [8.63, -4.58, 3.28], [8.66, -0.38, 3.31], [11.63, -4.59, 3.31], [11.61, -0.36, 3.32], [14.61, -4.59, 3.38], [14.62, -0.37, 3.3], [2.7, -2.48, 5.48], [2.68, -6.75, 5.48], [5.67, -2.52, 5.47], [5.67, -6.68, 5.46], [8.66, -2.46, 5.41], [8.66, -6.68, 5.42], [11.63, -2.46, 5.42], [11.64, -6.68, 5.41], [14.62, -2.48, 5.44], [14.63, -6.69, 5.46], [2.67, -0.45, 7.5], [2.74, -4.6, 7.71], [5.65, -0.37, 7.62], [5.68, -4.63, 7.49], [8.64, -0.33, 7.51], [8.65, -4.55, 7.55], [11.72, -0.34, 7.5], [11.58, -4.54, 7.52], [14.66, -0.35, 7.59], [14.64, -4.58, 7.54], [2.67, -6.54, 10.18], [2.67, -2.46, 9.69], [5.67, -6.68, 9.61], [5.7, -2.25, 9.85], [8.65, -6.58, 9.74], [7.04, -4.39, 9.53], [11.72, -6.63, 9.79], [11.6, -2.39, 9.73], [14.56, -6.67, 9.71], [14.65, -2.4, 9.8], [8.66, -2.4, 9.67], [1.35, -0.26, 9.6], [4.46, -4.45, 9.72], [3.96, -0.16, 9.57], [2.78, -4.47, 11.45]], "top_of_the_easiest_route_A": [[3.82, -7.45, 23.64], [3.66, -2.78, 23.63], [6.61, -6.88, 23.72], [6.68, -3.21, 23.64], [9.74, -7.26, 23.38], [9.58, -2.79, 23.76], [12.68, -7.21, 23.81], [12.56, -3.02, 23.34], [0.52, -7.18, 23.4], [0.78, -3.08, 23.68], [0.29, -2.57, 21.15], [5.18, -2.75, 21.06], [10.23, -2.83, 21.06], [2.67, -6.99, 21.08], [7.71, -7.05, 21.05], [12.63, -6.87, 21.21], [1.59, -2.43, 22.08], [6.38, -2.33, 22.07], [11.56, -2.48, 21.91], [3.97, -6.7, 22.0], [8.97, -6.5, 21.9], [13.91, -6.81, 22.22], [4.13, -3.53, 22.04], [9.16, -3.43, 22.13], [14.15, -3.05, 22.34], [6.81, -7.83, 22.19], [11.47, -7.27, 22.32], [1.57, -7.72, 22.04], [2.06, -0.82, 23.58], [2.19, -5.2, 23.88], [5.43, -0.89, 23.56], [4.87, -5.05, 23.5], [8.08, -0.75, 23.67], [8.36, -5.07, 23.51], [11.22, -0.86, 23.61], [11.17, -5.09, 23.8], [14.09, -0.95, 23.8], [14.11, -5.05, 23.71], [4.29, -4.57, 1.31], [4.18, -0.39, 1.16], [7.15, -4.6, 1.16], [7.13, -0.37, 1.26], [10.07, -4.57, 1.25], [10.15, -0.38, 1.2], [13.17, -4.62, 1.29], [13.05, -0.33, 1.28], [1.07, -4.54, 1.33], [1.27, -0.38, 1.26], [4.19, -2.5, 3.33], [4.16, -6.7, 3.31], [7.12, -2.47, 3.32], [7.17, -6.72, 3.3], [10.15, -2.49, 3.28], [10.1, -6.7, 3.31], [13.11, -2.48, 3.32], [13.12, -6.71, 3.3], [1.19, -2.48, 3.32], [1.22, -6.71, 3.33], [4.21, -0.39, 5.46], [4.14, -4.61, 5.36], [7.11, -0.38, 5.47], [7.22, -4.6, 5.4], [10.14, -0.37, 5.44], [10.12, -4.59, 5.38], [13.1, -0.36, 5.35], [13.11, -4.59, 5.45], [1.19, -0.38, 5.4], [1.22, -4.59, 5.43], [4.15, -6.75, 7.56], [4.2, -2.51, 7.59], [7.19, -6.74, 7.54], [7.18, -2.44, 7.55], [10.16, -6.69, 7.54], [10.15, -2.45, 7.51], [13.1, -6.66, 7.5], [13.12, -2.5, 7.53], [1.22, -6.69, 7.57], [1.22, -2.51, 7.57], [4.44, -6.49, 11.94], [4.18, -2.81, 11.73], [7.26, -5.9, 11.57], [10.2, -1.77, 11.52], [10.18, -4.58, 9.69], [10.2, -0.24, 9.42], [13.07, -4.54, 9.44], [13.13, -0.38, 9.67], [1.21, -4.67, 9.54], [7.39, -0.29, 9.77], [1.48, -3.81, 12.88], [7.57, -4.3, 12.69], [12.6, -4.49, 12.66], [4.47, -8.08, 12.82], [9.94, -8.72, 12.62], [0.42, -0.26, 12.82], [3.13, -1.87, 12.93], [7.85, -1.72, 13.26], [13.15, -1.78, 13.13], [5.93, -6.0, 12.95], [10.41, -5.95, 13.14], [-0.02, -6.0, 12.94], [3.75, -0.66, 13.84], [8.86, -0.64, 13.85], [14.1, -0.7, 13.81], [6.56, -4.81, 13.87], [11.4, -4.88, 13.76], [0.84, -4.92, 13.86], [-0.09, -4.05, 14.86], [5.44, -3.74, 14.34], [10.63, -3.54, 14.27], [2.63, -8.28, 14.66], [8.1, -7.75, 14.36], [13.16, -7.88, 14.31], [4.8, -1.3, 14.91], [9.76, -1.22, 15.08], [-0.14, -1.35, 15.13], [7.37, -5.36, 15.14], [12.18, -5.52, 15.03], [1.96, -5.74, 14.73], [0.22, -2.76, 15.8], [5.3, -2.68, 15.59], [10.35, -2.63, 15.6], [2.58, -6.97, 15.6], [7.83, -6.83, 15.66], [12.79, -6.92, 15.56], [1.78, -2.73, 16.2], [6.75, -2.54, 16.27], [11.75, -2.42, 16.38], [4.09, -6.67, 16.14], [9.19, -6.69, 16.5], [14.14, -6.58, 16.37], [4.27, -3.23, 16.7], [9.27, -3.3, 16.6], [14.26, -2.97, 17.13], [6.62, -7.4, 16.56], [11.71, -7.57, 16.57], [1.67, -7.31, 16.89], [2.82, -3.0, 17.4], [7.85, -3.04, 17.36], [12.72, -2.87, 17.58], [5.19, -7.11, 17.26], [10.37, -7.28, 17.43], [0.21, -7.06, 17.53], [2.36, -4.31, 18.24], [7.41, -4.41, 18.09], [12.3, -4.32, 18.12], [4.78, -8.48, 18.03], [9.92, -8.68, 18.08], [14.56, -8.42, 18.19], [2.85, -1.75, 18.42], [7.95, -1.89, 18.48], [12.68, -1.78, 18.78], [5.3, -5.91, 18.34], [10.61, -6.23, 18.63], [0.3, -5.92, 18.67], [3.81, -0.68, 19.16], [8.9, -0.81, 19.2], [13.67, -0.65, 19.36], [6.32, -4.96, 19.16], [11.39, -4.99, 19.26], [1.32, -4.86, 19.34], [0.44, -3.67, 19.98], [5.56, -3.71, 19.82], [10.38, -3.88, 19.84], [2.93, -7.93, 19.8], [8.03, -8.04, 19.81], [12.74, -7.98, 20.06], [4.61, -1.4, 20.36], [9.72, -1.45, 20.42], [-0.24, -1.21, 20.49], [6.98, -5.79, 20.37], [12.32, -5.46, 20.51], [2.11, -5.57, 20.55], [13.4, -5.89, 11.73], [10.15, -6.98, 11.74], [0.88, -7.3, 11.79], [12.97, -2.82, 11.76], [7.51, -2.68, 11.82], [1.5, -2.35, 11.73], [2.67, -6.62, 1.06], [2.7, -2.53, 1.17], [5.65, -6.71, 1.18], [5.67, -2.48, 1.15], [8.67, -6.72, 1.11], [8.61, -2.47, 1.18], [11.57, -6.68, 1.18], [11.67, -2.52, 1.12], [14.66, -6.74, 1.2], [14.57, -2.42, 1.15], [2.68, -4.59, 3.32], [2.72, -0.39, 3.31], [5.7, -4.61, 3.34], [5.64, -0.38, 3.33], [8.63, -4.58, 3.29], [8.64, -0.39, 3.33], [11.62, -4.6, 3.32], [11.6, -0.37, 3.3], [14.6, -4.59, 3.38], [14.63, -0.38, 3.3], [2.69, -2.48, 5.49], [2.69, -6.73, 5.44], [5.66, -2.53, 5.5], [5.66, -6.71, 5.46], [8.64, -2.47, 5.42], [8.64, -6.71, 5.43], [11.62, -2.48, 5.41], [11.62, -6.69, 5.4], [14.62, -2.47, 5.45], [14.62, -6.71, 5.44], [2.63, -0.36, 7.58], [2.8, -4.62, 7.59], [5.58, -0.41, 7.79], [5.69, -4.65, 7.47], [8.63, -0.35, 7.53], [8.63, -4.58, 7.58], [11.71, -0.36, 7.49], [11.57, -4.57, 7.5], [14.59, -0.38, 7.51], [14.66, -4.58, 7.54], [2.75, -7.05, 9.87], [5.67, -6.68, 9.64], [5.82, -2.34, 9.98], [8.67, -6.6, 9.74], [6.97, -4.45, 9.54], [11.74, -6.67, 9.79], [11.65, -2.42, 9.72], [14.6, -6.71, 9.67], [14.65, -2.57, 9.82], [8.72, -2.45, 9.69], [3.41, -1.29, 9.75], [1.04, -0.52, 9.63], [2.71, -4.83, 11.44], [4.33, -4.5, 9.69], [5.13, -0.21, 11.01]]}, "notes_on_the_results": {"doubts": ["For Ni in place of Ru, with one Ru vacancy, at the interface: in r²SCAN, the cell without the defect is magnetic, which may be an artefact."]}, "run_times": ["search for forms and paths on the learned potential PET-MAD, 2 runs (233 atoms): 108 to 29,578 s each on 16 vCPUs (AMD EPYC, AMD EPYC 9755).", "r²SCAN relaxations of forms, paths and saddles in the DFT code, 43 runs (233 atoms): 70 to 485 s each on one H100.", "force constants on the learned potential PET-MAD, from which DFT's optimiser starts, 38 runs (233 atoms): 67 to 297 s each on 8 vCPUs (AMD EPYC, AMD EPYC 9755, Intel Xeon).", "search for forms and paths on the learned potential PET-MAD, 14 runs (127 to 233 atoms): 2 to 1,500 s each on 8 vCPUs (AMD EPYC, AMD EPYC 9755, Intel Xeon).", "r²SCAN single point, with a search for lower electronic states, in the DFT code, 22 runs (127 to 234 atoms): 29 to 244 s each on one H100.", "PBEsol stresses of the perfect crystal, for its lattice, in the DFT code (2 atoms): 5 s on 16 vCPUs (AMD EPYC).", "PBEsol single point, with a search for lower electronic states, in the DFT code, 9 runs (127 to 234 atoms): 22 to 61 s each on one H100.", "RPBE stresses of the perfect crystal, for its lattice, in the DFT code (2 atoms): 5 s on 16 vCPUs (AMD EPYC).", "RPBE single point, with a search for lower electronic states, in the DFT code, 9 runs (127 to 234 atoms): 24 to 72 s each on one H100.", "r²SCAN relaxations of forms, paths and saddles in the DFT code, 8 runs (127 atoms): 523 to 1,377 s each on 8 vCPUs (AMD EPYC 9755).", "r²SCAN single point, with a search for lower electronic states, in the DFT code (128 atoms): 397 s on 16 vCPUs (AMD EPYC).", "PBEsol single point, with a search for lower electronic states, in the DFT code (128 atoms): 121 s on 16 vCPUs (AMD EPYC).", "RPBE single point, with a search for lower electronic states, in the DFT code (128 atoms): 146 s on 16 vCPUs (AMD EPYC)."]}